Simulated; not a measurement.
{"property": "capture of carriers at a defect's level", "host": "hexagonal La₂O₃", "formula": "La2O3", "space_group": "P-3m1", "defect": "vanadium (V, which isn't a vacancy) on a site of La", "symbol": "V_La", "level": "(-1/-2)", "method": "Every value is calculated by DFT, and not measured, in our plane-wave PAW DFT code. Each is under its method's name: the screened hybrid HSE06; DD-r²SCAN, which is r²SCAN with a share of 1/ε∞ = 0.225 of unscreened exact exchange; the middle-range hybrid HISS; or plain r²SCAN, whose gap is too narrow. The cell has 120 sites, on r²SCAN's lattice, with one mean-value k-point and smooth cutoffs centred on 510 eV (HSE06 and HISS) and 540 eV (DD-r²SCAN and r²SCAN). Each charge's start came from a search of many sites, shapes and spins in r²SCAN and HSE06. HSE06 relaxed those starts. To find two states that a downhill path joins, one charge's structure is then given the other charge and relaxed. Each method relaxed both states at those spins, and followed each along the line through the minima, with closed shells kept unpolarised. Lower electronic states were searched for at both minima's structures, and not at the other points. The points take a looser SCF tolerance than the default, which moved a test's energy by under 0.2 meV. Where the carrier leaves its orbital on the defect, the difference of the two curves is extended as a straight line. Levels have Kumagai and Oba's correction (Phys. Rev. B 89, 195205), and count from that method's own band edges. The ions beyond the cell are added, as a second vibration that a point charge displaces, to the relaxation energies, Huang–Rhys factors, light, barriers and cross-sections. Cross-sections follow Alkauskas, Yan and Van de Walle (Phys. Rev. B 90, 075202), on each method's anharmonic curves. All take HSE06's electron–phonon coupling with the bands within 26 meV of the edge, uncorrected for the cell's charge, and a point charge's Sommerfeld factor at HSE06's harmonic mean mass. That analysis is by our own code. There is no spin–orbit coupling, dispersion term, vibrational entropy or narrowing of the gap by vibrations.", "lab_check": {"result": "This kind missed most of the marks that were set before it was compared with measurements. Only its levels passed. The figures are HSE06's, mostly for Si, Ge and GaN, and no gate oxide or silicon nitride was checked.", "levels": "Passed in HSE06 and DD-r²SCAN, and missed in the other two. 55 of 57 were found, and missed by 0.13 eV on average (10% of the gap), and by up to 0.67. DD-r²SCAN's missed by 0.13, HISS's by 0.18 and r²SCAN's by 0.28. Differences within a host missed by 0.14 eV, which is 90% of their mean size, though those over 0.2 eV had the right sign in 93% of pairs. The only three in oxides (Ga₂O₃ and ZnO) were all about 0.4 eV too shallow (34 to 71% of their depth). HSE06's gaps of GaN and AlN are 8% too narrow, and the other hybrids' 5 to 16% too wide. Oxides' gaps may be further off.", "relaxation_energies": "Missed. 20 were too large by 0.17 eV on average (53% of the measured mean), as an offset and not a factor, and the other hybrids' were larger still. In GaN about 0.07 eV of that comes from how the measured ones are defined. Changes within a host were good to 28%, and those over 0.1 eV had the right sign in 96% of pairs. Ten phonon energies were 37% too low, largely as they leave out the ions beyond the cell.", "light": "Missed. All 16 energies were too low, by 0.45 eV on average (17%; DD-r²SCAN's missed by 12% and HISS's by 11%) and by up to 1.3 in ZnO, though changes over 0.2 eV within a host all had the right sign. Ten widths in GaN were within 11% on average, but their order was unreliable.", "cross_sections": "Missed badly. 30 of 44 got a value. The 16 that release under three times their relaxation energy were off by a median factor of 10, and by up to 10⁵. The other 14 were off by a median factor of about 6,000, and by up to 10¹⁰ or more, nearly all too low, as were all 7 at attractive centres.", "barriers": "Missed. The cross-sections' own had a value for only 11, which missed by 0.02 eV on average, or as much as their size. Of the 16 classical barriers on the curves, 8 were under 0.1 eV, and the rest were 0.12 to 2.3 eV. So a high barrier or a small cross-section here doesn't show that the real capture is slow."}, "known_error": "A random sample, of 69 levels of 25 defects, was repeated in HSE06 in a cell about twice as large, at one k-point. In gaps over 2 eV the levels moved by 0.3% of the gap on average, the relaxation energies by 1.5% of their mean and the barriers by 5% of theirs. In narrower gaps those were 1.3%, 7% and 27%, the last mostly in a few cases. Cross-sections typically moved under twofold, but at worst by over 10⁵ (in Ge). By the later, fuller set of those repeats, about one in nine distances between the minima, and one in seven Huang–Rhys factors, moved by 10% or more. Searching 26 crossings in all coordinates changed their barriers by about 20% of their mean, and lowered 5 by over 0.1 eV. In a small cell, VASP's HSE06 repeated 172 sums of the two relaxation energies to 0.3% of their mean in the wider gaps, and to 0.5% in the narrower. In one more it ended in another electronic state, and was 55% higher. A barrier that rests on an extended curve is rough. Searching 47 defects again, with three times the random moves, found a state that was over 0.1 eV lower at 5 of their 154 stable charges (3%), all in oxides.", "definitions": "Q is the mass-weighted distance along the straight line from the higher charge's minimum (x = 0) to the lower's (x = 1). A charge's relaxation energy is its energy at the other's structure above its own minimum. Its phonon energy is from the cell's curvature along Q about that minimum, and its Huang–Rhys factor counts the phonons in its relaxation. A barrier on the curves is the least classical energy at which the two states meet, with the carrier at its band's edge. Tunnelling or a crossing off the line can make a real activation energy far lower, and a repulsive centre's field adds to it. Marcus's is (released − λ)²/4λ, for the mean relaxation energy λ, where the two are within twofold. A capture is inverted if it releases more than the final charge's relaxation energy. Light's energies are vertical ones, between the level and that band's edge. They're given where they lie in the gap and both charges keep the carrier on the defect, and don't show that it glows. A width is at half height, for a Gaussian. It takes one vibration along the line for all those in the cell, and so is narrower than they would give wherever soft and stiff ones both take part. A cross-section is for direct capture by many phonons alone, into one final structure, and is the coefficient over √(3kT/m), with the density-of-states mass. It leaves out capture through excited or hydrogen-like states, other vibrations, Auger capture and light, so a real one can be far larger. The carrier is taken to be in its band, though many oxides trap holes by themselves. A host's atom between the sites, with an empty site beside it, has sometimes just swung aside by about 1 Å, with its bonds whole. A small v is a vacancy.", "notes_with_values_in_HSE06_unless_they_name_another_method": ["In this host HSE06 traps a hole with no defect, about 0.29 eV from its band's edge. So a defect binds one only by as much as its level is deeper than that.", "Some of these results are doubtful; see the notes after them."], "band_gap_eV": {"HSE06": 5.24, "DD-r²SCAN": 6.03, "HISS": 5.89, "r²SCAN": 4.23}, "level_above_valence_band_eV": {"HSE06": 4.66, "DD-r²SCAN": 5.23, "HISS": 5.41, "r²SCAN": 3.91}, "distance_between_the_minima_u½Å": {"HSE06": 2.93, "DD-r²SCAN": 2.94, "HISS": 2.95, "r²SCAN": 2.93}, "longest_move_of_an_atom_Å": {"HSE06": 0.26, "DD-r²SCAN": 0.27, "HISS": 0.27, "r²SCAN": 0.29}, "part_of_each_relaxation_energy_from_ions_beyond_the_cell_eV": 0.31, "states": [{"charge": -1, "net_spin_μB": 3, "structure_in_HSE06": "One V lies 0.81 Å from a 7-fold site of La, with 4 O at 1.97 to 2.28 Å.", "relaxation_energy_eV": {"HSE06": 1.19, "DD-r²SCAN": 1.23, "HISS": 1.26, "r²SCAN": 1.09}, "phonon_energy_meV": {"HSE06": 29, "DD-r²SCAN": 29, "HISS": 29, "r²SCAN": 27}, "Huang_Rhys_factor": {"HSE06": 36.0, "DD-r²SCAN": 37.0, "HISS": 37.0, "r²SCAN": 34.0}}, {"charge": -2, "net_spin_μB": 4, "structure_in_HSE06": "One V lies between the sites, with 4 O at 2.08 to 2.32 Å and 2 La at 3.15 Å. A 7-fold site of La is empty, 1.08 Å from the V.", "relaxation_is_a_rough_one_from_an_extended_curve_in": "r²SCAN", "relaxation_energy_eV": {"HSE06": 1.07, "DD-r²SCAN": 1.11, "HISS": 1.15, "r²SCAN": 0.91}, "phonon_energy_meV": {"HSE06": 29, "DD-r²SCAN": 30, "HISS": 30, "r²SCAN": 27}, "Huang_Rhys_factor": {"HSE06": 31.0, "DD-r²SCAN": 32.0, "HISS": 33.0, "r²SCAN": 27.0}}], "electron_capture": {"reaction": "V_La(-1) + e⁻ → V_La(-2)", "centre": "repulsive", "energy_released_eV": {"HSE06": 0.58, "DD-r²SCAN": 0.8, "HISS": 0.49, "r²SCAN": 0.32}, "barrier_on_the_curves_eV": {"HSE06": 0.07, "DD-r²SCAN": 0.02}, "Marcus's_barrier_eV": {"HSE06": 0.07, "DD-r²SCAN": 0.03, "HISS": 0.11, "r²SCAN": 0.12}, "absorbed_light_that_frees_the_carrier_eV": {"HSE06": 1.76, "DD-r²SCAN": 2.04, "HISS": 1.75, "r²SCAN": 1.41}, "no_cross_section": "No usable electron–phonon coupling was obtained."}, "hole_capture": {"reaction": "V_La(-2) + h⁺ → V_La(-1)", "centre": "attractive", "energy_released_eV": {"HSE06": 4.66, "DD-r²SCAN": 5.23, "HISS": 5.41, "r²SCAN": 3.91}, "barrier_rests_on_an_extended_curve_in": "HSE06, DD-r²SCAN, HISS and r²SCAN", "barrier_on_the_curves_eV": {"HSE06": "over 2.5", "DD-r²SCAN": "over 2.5", "HISS": "over 2.5"}, "Marcus's_barrier_eV": {"HSE06": "over 2.5", "DD-r²SCAN": "over 2.5", "HISS": "over 2.5", "r²SCAN": 2.12}, "emitted_light_eV": {"HSE06": 3.47, "DD-r²SCAN": 3.99, "HISS": 4.14, "r²SCAN": 2.82}, "its_width_at_0_K_eV": {"HSE06": 0.5, "DD-r²SCAN": 0.52, "HISS": 0.52, "r²SCAN": 0.48}, "no_cross_section": "No usable electron–phonon coupling was obtained."}, "agreement_between_methods": {"the_level_lies": {"in the gap's upper half": "HSE06, DD-r²SCAN, HISS and r²SCAN"}, "the_lower_barrier_on_the_curves_is": {"the electron's": "HSE06, DD-r²SCAN, HISS and r²SCAN"}, "the_electron's_capture_is": {"not inverted": "HSE06, DD-r²SCAN, HISS and r²SCAN"}, "the_hole's_capture_is": {"inverted": "HSE06, DD-r²SCAN, HISS and r²SCAN"}, "range_of_λ_among_the_hybrids_as_percent_of_its_mean": 7}, "atoms_in_HSE06": {"orbital_that_takes_the_carrier": "By Löwdin's projections at x = 0.5 and one k-point, which can make like atoms differ, it has 87% on V1 (mostly d), and 0% on the half of the atoms that is furthest from the defect.", "bonds_and_near_distances_that_change_most_Å_from_-1_to_-2": ["La2–V1 3.355 → 3.149", "La1–V1 3.351 → 3.145", "O4–La5 2.854 → 2.702", "O1–V1 1.974 → 2.084", "O2–V1 1.974 → 2.084", "La1–O6 2.736 → 2.845"], "columns": "atom | place at x = 0, in Å from the defect's middle | move to x = 1, in Å | moments at x = 0 and 1, in μB | Bader charges likewise", "nearest_atoms": ["V1 | 0.00 0.00 0.00 | 0.21 -0.12 -0.11 | 2.59 3.06 | 1.46 1.02", "O1 | -0.60 -1.86 -0.28 | -0.07 -0.14 0.01 | 0.03 0.06 | -1.41 -1.42", "O2 | 1.31 1.45 -0.27 | 0.09 0.13 0.01 | 0.03 0.06 | -1.41 -1.42", "O3 | -0.58 0.34 -2.02 | -0.01 0.01 -0.02 | 0.04 0.05 | -1.41 -1.42", "O4 | 1.28 -0.74 1.73 | 0.12 -0.07 0.03 | 0.03 0.03 | -1.47 -1.48", "O5 | -2.71 1.55 -0.28 | -0.05 0.03 -0.02 | 0.01 0.01 | -1.39 -1.38", "La1 | 1.35 -3.04 0.34 | 0.01 0.03 -0.03 | 0.04 0.14 | 2.12 2.06", "La2 | 3.32 0.35 0.35 | -0.02 -0.02 -0.03 | 0.04 0.14 | 2.12 2.07", "La3 | -0.63 -1.89 -2.76 | 0.01 0.00 0.05 | 0.02 0.08 | 2.13 2.10", "La4 | 1.33 1.50 -2.75 | 0.01 0.00 0.05 | 0.02 0.08 | 2.13 2.10", "O6 | -0.65 -4.16 1.83 | -0.02 -0.07 0.06 | 0.00 0.00 | -1.47 -1.47", "La5 | 3.30 -1.92 3.37 | -0.02 0.01 -0.02 | 0.00 0.01 | 2.12 2.12"]}, "curves_in_HSE06": {"columns": "x | Q in u½Å | the cell's energy in eV above its own minimum, of V_La(-1) | of V_La(-2). Brackets mark a point that the curve leaves out, as one charge's electrons are changing their state there or before it, and a dash one that wasn't obtained.", "points": ["-1.92 | -5.63 | 2.580 | –", "-1.37 | -4.01 | 1.378 | –", "-0.87 | -2.54 | 0.583 | –", "-0.40 | -1.18 | 0.132 | (0.888)", "0.00 | 0.00 | 0.000 | 0.766", "0.25 | 0.73 | 0.053 | 0.451", "0.50 | 1.46 | 0.216 | 0.209", "0.75 | 2.20 | 0.491 | 0.054", "1.00 | 2.93 | 0.878 | 0.000", "1.41 | 4.12 | 1.748 | 0.152", "1.80 | 5.27 | 2.893 | 0.609", "2.21 | 6.46 | 4.351 | 1.403", "2.63 | 7.70 | (6.079) | 2.597"]}, "host_crystal": {"primitive_cell_Å": ["3.9352 0.0000 0.0000", "-1.9676 3.4080 0.0000", "0.0000 0.0000 6.1270"], "supercell_matrix": [[2, 4, 0], [2, -2, 0], [-1, -2, -2]], "nearest_image_Å": 13.6, "means_over_directions_in_r²SCAN": {"optical_permittivity": 4.45, "static_permittivity": 26.2, "mean_longitudinal_optical_phonon_meV": 64}, "masses_of_one_band_and_valley_in_HSE06": {"electron": {"density_of_states": 1.0, "harmonic_mean": 1.0}, "hole": {"density_of_states": 2.3, "harmonic_mean": 1.9}}}, "notes_on_the_results": {"notes_with_values_in_HSE06_unless_they_name_another_method": ["This V_La(-1) lies 0.09 eV above the lowest that was found at that charge, and so is metastable. The level between the two charges' lowest states is at 4.75 eV from the valence band's edge.", "In V_La(-2), V has left its site.", "In DD-r²SCAN and HISS a second electron changes its orbital between the two states, so a real capture probably passes through an excited state."]}, "run_times": ["HSE06 relaxation and search for lower electronic states in our DFT code, 4 runs (120 atoms): 38 to 61 s each on one H100.", "HSE06 in our DFT code: both charges' relaxations, the points of both curves, and the searches for lower electronic states (120 atoms): 323 s on one H100.", "HSE06 relaxation of the perfect supercell, and band edges in the primitive cell, in our DFT code (120 atoms): 19 s on one H200.", "DD-r²SCAN in our DFT code: both charges' relaxations, the points of both curves, and the searches for lower electronic states (120 atoms): 420 s on one H100.", "DD-r²SCAN relaxation of the perfect supercell, and band edges in the primitive cell, in our DFT code (120 atoms): 19 s on one H200.", "HISS in our DFT code: both charges' relaxations, the points of both curves, and the searches for lower electronic states (120 atoms): 388 s on one H100.", "HISS relaxation of the perfect supercell, and band edges in the primitive cell, in our DFT code (120 atoms): 31 s on one H200.", "r²SCAN in our DFT code: both charges' relaxations, the points of both curves, and the searches for lower electronic states (120 atoms): 1,592 s on 32 vCPUs (AMD EPYC 9755).", "r²SCAN relaxation of the perfect supercell, and band edges in the primitive cell, in our DFT code (120 atoms): 18 s on 32 vCPUs (AMD EPYC)."]}